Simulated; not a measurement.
{"formula": "Ag2HgSiO4", "space_group": "Fmm2", "property": "electronic permittivity and Born charges", "method": {"name": "HSE06 perturbation theory, with the ions held, on the structure from r²SCAN", "program": "dft", "known_error": "In our tests of HSE06 on 19 crystals without moments, the electronic permittivity was typically 2% from the measured one, and at worst 35% too low."}, "notes": ["The indices and the reflectance, at normal incidence, hold well below the gap and above the vibrations, and the polarisability is by Clausius and Mossotti's relation. A single permittivity is a mean over directions, and the single index and the reflectance follow from the mean electronic permittivity. The principal indices are listed lowest first, and the birefringence is their spread.", "Tensors have x along a and y in the plane of a and b, and a Born tensor is that of the atom at its site's listed position, with a row for each direction of the field. An element's sites are numbered in the structure's order.", "The structure's stability wasn't tested in HSE06.", "The remaining notes are on the crystal's structure and ground state.", "r²SCAN puts Cu's and Ag's filled d levels too high, so such a compound's gap is typically 0.8 to 1.5 eV too narrow, and can close."], "caution": "Some of these results are doubtful; see the notes after them.", "structure": {"cell": {"a": 6.554, "b": 6.69, "c": 10.486}, "sites": [["Ag", "8b", 0.25, 0.25, 0], ["Hg", "4a", 0, 0, 0.2172], ["Si", "4a", 0, 0, 0.7628], ["O", "8c", 0, 0.1924, 0.6644], ["O", "8d", 0.2049, 0, 0.8502]], "relaxed_in": "r²SCAN", "starting_structure": "a calculated one from the Alexandria database"}, "values": {"electronic_permittivity": 4.1, "refractive_index": 2.03, "principal_refractive_indices": [1.995, 2.001, 2.079], "birefringence": 0.084, "reflectance_below_the_gap": 0.115, "electronic_polarisability_Å3_per_formula_unit": 13.9, "electronic_permittivity_tensor": [[3.98, 0, 0], [0, 4.32, 0], [0, 0, 4.0]], "born_charges_e": [{"site": "Ag", "mean": 1.3, "tensor": [[1.07, -0.1, 0], [0.07, 1.15, 0], [0, 0, 1.66]]}, {"site": "Hg", "mean": 2.45, "tensor": [[2.45, 0, 0], [0, 3.04, 0], [0, 0, 1.85]]}, {"site": "Si", "mean": 3.17, "tensor": [[3.21, 0, 0], [0, 3.56, 0], [0, 0, 2.73]]}, {"site": "O1", "mean": -2.06, "tensor": [[-1.55, 0, 0], [0, -2.75, 0.7], [0, 0.29, -1.9]]}, {"site": "O2", "mean": -2.04, "tensor": [[-2.35, 0, -0.17], [0, -1.7, 0], [-0.19, 0, -2.06]]}]}, "ground_state": {"method": "r²SCAN", "program": "dft", "energy_above_hull_meV_per_atom": 81, "magnetic_order": "none"}, "notes_on_the_results": {"notes": ["Where the gap without exact exchange is narrow or closed, as it is here, HSE06's electronic permittivity can be far off.", "Spin–orbit coupling closes the gap in r²SCAN, so these values, which leave it out, may be far off.", "The remaining notes are on the crystal's structure and ground state.", "Spin–orbit coupling takes the ground state's density of states at the Fermi level from 0.00 to 0.03 per eV per atom."]}, "run_times": {"this_property": ["HSE06 single point (8 atoms, 75 k-points): 14 s on 16 vCPUs (AMD EPYC).", "HSE06 DFPT permittivity and Born charges with their ground state (8 atoms, 75 k-points, further k-points of its own for the field's response): 87 s on 16 vCPUs (AMD EPYC).", "Together these used 27 vCPU-minutes."]}}